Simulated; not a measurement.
{"formula": "Mg8Pd2Pt", "space_group": "Immm", "property": "electric field gradients and quadrupole couplings", "method": {"name": "r²SCAN", "program": "dft", "known_error": "These runs use's own PAW data, which differ from the ground state's."}, "notes": ["The gradients are for atoms at rest. Vzz is the tensor's principal value of largest size. A coupling is the size of eQVzz/h, for the isotope's tabulated quadrupole moment Q (Stone, IAEA, INDC(NDS)-0833, 2021). A site's number counts its element's sites in the structure's order.", "Spin–orbit coupling is left out, which can move the gradients at and beside Pt. In our tests it moved some heavy elements' by next to nothing, and Bi's in Bi₂Se₃ by over half.", "We haven't compared a gradient at Pt with measurement, so the known error doesn't cover it."], "caution": "Some of these results are doubtful; see the notes after them.", "structure": {"cell": {"a": 4.401, "b": 7.249, "c": 12.588}, "sites": [["Mg", "4g", 0, 0.3053, 0], ["Mg", "4i", 0, 0, 0.1432], ["Mg", "8l", 0, 0.2208, 0.3442], ["Pd", "4j", 0.5, 0, 0.3081], ["Pt", "2b", 0, 0.5, 0.5]], "relaxed_in": "r²SCAN", "starting_structure": "a calculated one from the Alexandria database"}, "values": {"sites": {"Mg1": {"Vzz_1e21_V_per_m2": 1.01, "asymmetry": 0.95, "isotope": "25Mg", "quadrupole_coupling_size_MHz": 4.85, "highest_NQR_line_MHz": 1.29}, "Mg2": {"Vzz_1e21_V_per_m2": 1.44, "asymmetry": 0.34, "isotope": "25Mg", "quadrupole_coupling_size_MHz": 6.94, "highest_NQR_line_MHz": 2.04}, "Mg3": {"Vzz_1e21_V_per_m2": 1.15, "asymmetry": 0.75, "isotope": "25Mg", "quadrupole_coupling_size_MHz": 5.53, "highest_NQR_line_MHz": 1.52}, "Pd": {"Vzz_1e21_V_per_m2": null}, "Pt": {"Vzz_1e21_V_per_m2": -11.5, "asymmetry": 0.44, "Vzz_axis": "along b"}}}, "ground_state": {"method": "r²SCAN", "program": "dft", "energy_above_hull_meV_per_atom": 32, "magnetic_order": "none"}, "notes_on_the_results": {"notes": ["In 10²¹ V/m², Vzz comes out as −0.25 (asymmetry 0.88) at Pd. That isn't given as a value, since it changes much with the k-points.", "By Löwdin's projections in the DFT code, Pt's d orbitals hold 9.47 electrons, and dxy + dx²−y² − (dxz + dyz)/2 − dz² is +0.01, with z along the axis of Vzz. These counts move charge from anions to cations, so they compare only between sites with like neighbours, and to about 0.03 electron. A positive imbalance makes Vzz more positive, but uneven p orbitals, which aren't counted, often outweigh it.", "The gradient at Pt is what is left of large parts that cancel.", "At Mg1, Mg2 and Mg3, a coarser mesh of k-points may change the gradient by up to a quarter, or by 0.04 × 10²¹ V/m² where it is small.", "Where the asymmetry is near 1, Vzz's sign and axis say little."]}, "run_times": {"this_property": ["r²SCAN single point with electric field gradients (11 atoms, 960 k-points): 60 s on 4 vCPUs (Intel Xeon).", "r²SCAN single point with electric field gradients on a coarser k-mesh as a check (11 atoms, 480 k-points): 35 s on 4 vCPUs (Intel Xeon).", "r²SCAN single point (11 atoms, 480 k-points): 34 s on 4 vCPUs (AMD EPYC).", "Together these used 8.6 vCPU-minutes."]}}